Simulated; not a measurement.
{"formula": "ScSeCl", "space_group": "Pmmn", "property": "effective masses", "method": {"name": "r²SCAN+rVV10 without spin–orbit coupling or phonons, as the bare bands' conductivity masses, averaged over each edge's carriers at 300 K", "program": "The DFT code and BoltzTraP2 26.3.1", "known_error": "In our tests against HSE06 with spin–orbit coupling, r²SCAN's mean masses were 8% off for the electrons of 12 semiconductors and 13% off for the holes of nine, which were mostly too light."}, "notes": ["The layers lie in the ab plane.", "A carrier's mass is the harmonic mean over directions.", "The distance to the next band is the least at one k-point, among the states within 0.1 eV of the edge.", "Values are capped at 50 mₑ. A heavier mass is only rough, and the interpolation's noise can make it far too light.", "Coordinates of k are in the reciprocal axes of the conventional cell.", "The remaining notes are on the crystal's structure and ground state.", "The gap in r²SCAN+rVV10 is typically 20 to 30% too narrow, by our tests."], "values": {"electron_mass_mₑ": 1.5, "electron_masses_by_direction_mₑ": {"along a": 1.2, "along b": 1.4, "along c": 2.3}, "electron_mass_within_layers_mₑ": 1.3, "electron_density_of_states_mass_mₑ": 3.1, "effective_density_of_conduction_states_at_300_K_per_cm3": 1.3e+20, "conduction_bottom_at": "zone-boundary point k = (0.5, 0, 0)", "distance_to_the_next_conduction_band_eV": 0.0, "hole_mass_mₑ": 0.58, "hole_masses_by_direction_mₑ": {"along a": 0.29, "along b": 0.61, "along c": "over 50"}, "hole_mass_within_layers_mₑ": 0.39, "hole_density_of_states_mass_mₑ": 1.4, "effective_density_of_valence_states_at_300_K_per_cm3": 4.4e+19, "valence_top_at": "zone-boundary point k = (0, 0, 0.5)", "distance_to_the_next_valence_band_eV": 0.44}, "structure": {"origin_choice": 2, "cell": {"a": 3.742, "b": 5.349, "c": 7.398}, "sites": [["Sc", "2a", 0.25, 0.25, 0.1445], ["Se", "2b", 0.25, 0.75, 0.118], ["Cl", "2b", 0.25, 0.75, 0.6303]], "relaxed_in": "r²SCAN+rVV10", "starting_structure": "a calculated one, made by putting other elements into a structure from the Materials Project or the Crystallography Open Database and relaxing it with the learned potential PET-OMat"}, "ground_state": {"method": "r²SCAN+rVV10", "program": "dft", "energy_above_hull_meV_per_atom": 13, "magnetic_order": "none"}, "notes_on_the_results": {"notes": ["Two bands meet at the conduction bottom, to within 5 meV.", "Holes, whose edge lies at the zone-boundary point k = (0, 0, 0.5): 0.29 mₑ along a, 0.61 along b and 85 along c, with a harmonic mean of 0.58. Within the layers the mass runs from 0.29 mₑ along a to 0.61 along b, with a harmonic mean of 0.39. Their density-of-states mass, with all bands and valleys, is 1.45 mₑ. At the edge's own wavevector, the next band lies 0.56 eV lower. Among the states within 0.1 eV of the edge, that vertical distance falls to about 0.44 eV."]}, "run_times": {"this_property": ["r²SCAN+rVV10 single point with band energies, 2 runs (6 atoms, 72 k-points): 8 s (bands at 1 k-point) and 11 s (bands at 80 k-points) on 4 vCPUs (Intel Xeon).", "r²SCAN+rVV10 single point with band energies, 5 runs (6 atoms, 72 k-points): from 5 s (bands at 255 k-points) to 7 s (bands at 320 k-points) on 16 vCPUs (Intel Xeon), summing to 31 s.", "BoltzTraP2, band interpolation and Boltzmann transport (6 atoms, 3 bands, 830 irreducible k-points): 26 s on 4 vCPUs (AMD EPYC).", "Together these used 11 vCPU-minutes."]}}